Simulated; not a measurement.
{"formula": "CaV2O2F8", "space_group": "C2/m", "property": "spin–orbit splittings at the band edges", "method": {"name": "r²SCAN with spin–orbit coupling", "program": "dft", "known_error": "In our tests on 11 semiconductors with no atom heavier than tellurium, r²SCAN's split-off energies were typically 5% under the measured ones (in Carrier and Wei, arXiv:cond-mat/0403409), while its gaps are usually too narrow, and its spin splittings have had only one test against measurement (Sakano et al., arXiv:1205.3005)."}, "notes": ["The bands, and so the gap, were made self-consistent with spin–orbit coupling, with no atom moved.", "The crystal has an inversion, which with time reversal keeps every level twofold, so no band's spins are split.", "Coordinates of k are in the reciprocal axes of the conventional cell.", "The remaining notes are on the crystal's structure and ground state.", "In our tests on thirteen oxides of pentavalent V, the gap in r²SCAN was from 13% narrower than the measured one to 30% wider, and more often wider."], "values": {"r²SCAN_gap_without_the_coupling_eV": 3.63, "r²SCAN_gap_with_the_coupling_eV": 3.63, "valence_top_at": "near k = (0.5, 0.42, −0.5)", "conduction_bottom_at": "Γ", "valence_spin_splitting_meV": 0, "valence_spin_splitting_coefficient_α_eV_Å": 0, "conduction_spin_splitting_meV": 0, "conduction_spin_splitting_coefficient_α_eV_Å": 0}, "structure": {"cell": {"a": 7.203, "b": 7.286, "c": 7.346, "beta": 114.72}, "sites": [["Ca", "2a", 0, 0, 0], ["V", "4i", 0.3471, 0, 0.7496], ["O", "4i", 0.3286, 0, 0.5317], ["F", "4i", 0.0877, 0, 0.7233], ["F", "4i", 0.3722, 0, 0.0897], ["F", "8j", 0.1428, 0.2565, 0.1939]], "relaxed_in": "r²SCAN+rVV10", "starting_structure": "a guess, made by putting other elements into another crystal's structure, and relaxing or resizing it with learned potentials"}, "ground_state": {"method": "r²SCAN+rVV10", "program": "dft", "energy_above_hull_meV_per_atom": 0, "magnetic_order": "none"}, "notes_on_the_results": {"notes": ["Without the coupling, the valence edge at the zone-boundary point k = (0.5, 0.5, −0.5) has three levels within 252 meV. With it, the second pair of levels there lies 234 meV lower than the first, and the third 252 meV lower. The closest fit to one threefold level has a split-off energy of 5.8 meV. That doesn't count as a value, since unrelated levels can fit so small an energy by chance.", "Without the coupling, the conduction edge isn't a threefold level that lies clear of the other bands, so it gets no split-off energy."]}, "run_times": {"this_property": ["r²SCAN single point, 2 runs (13 atoms): 9 s (75 k-points) and 18 s (243 k-points) on 4 vCPUs (AMD EPYC).", "r²SCAN single point with band energies (13 atoms, 75 k-points, bands at 109 k-points): 9 s on 16 vCPUs (AMD EPYC).", "r²SCAN single point with band energies (13 atoms, 75 k-points, bands at 53 k-points): 15 s on 4 vCPUs (AMD EPYC).", "r²SCAN+SOC single point with band energies (13 atoms, 75 k-points, with a search for the band edges over many further k-points): 7 s on 16 vCPUs (AMD EPYC).", "Together these used 7.1 vCPU-minutes."]}}